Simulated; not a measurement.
{"formula": "La3Rh2PtSn3", "space_group": "P-62m", "property": "relaxed structure and formation energy", "method": {"name": "r²SCAN", "program": "dft", "known_error": "On alloys and other crystals with few anions or none in our tests, it missed measured formation enthalpies by 0.05 eV per atom and volumes by 1.5% on average. Its competing phases and elements may have used any of our builds. Put on one zero, their energies agreed within 0.13 meV per atom in nine of ten, but about one magnetic run in fifty ended in another state."}, "notes": ["A learned potential took the relaxation's first steps, and DFT finished it. No distortion of lower symmetry was looked for, except any that an order of spins or orbitals brings, so the crystal may be unstable against one.", "The values with spin–orbit coupling rest on a further run, with no atom moved. All the others leave it out.", "The hull is built from a list of measured and predicted phases of these elements, in the same method. Most of those were relaxed by a learned potential and then loosely by DFT, which in a few left the potential's cell as it was.", "In our tests the cohesive energies of 22 transition metals missed by 0.4 eV per atom on average, and a compound carries its elements' errors in proportion.", "The states at the Fermi level are averaged over about 0.1 eV.", "The formation energy is relative to double hcp La, fcc Rh, fcc Pt and grey Sn.", "Our list of phases has no other structure of this formula, so none was compared.", "r²SCAN puts grey tin, the reference for Sn, about 0.1 eV per atom too far below white tin, the metal (against the real difference in Mehl et al., arXiv:2010.07168). So a metal's formation energy can be about 0.1 eV too high for each Sn atom, as our fit to measured intermetallics also finds, with a wide scatter. That changes its energy above the hull only where elemental Sn is a competing phase."], "values": {"formation_energy_eV_per_atom": -0.996, "energy_above_hull_meV_per_atom": 37, "cohesive_energy_eV_per_atom": 5.23, "band_gap_eV": 0.0, "states_at_fermi_level_per_eV_per_atom": 0.51, "unenhanced_sommerfeld_coefficient_mJ_per_K2_per_mol_of_atoms": 1.2, "density_g_per_cm3": 9.31, "volume_Å3_per_atom": 23.27, "magnetic_order": "none", "formation_energy_with_spin_orbit_eV_per_atom": -0.99, "band_gap_with_spin_orbit_eV": 0.0, "states_at_fermi_level_with_spin_orbit_per_eV_per_atom": 0.52, "dimensions_of_bonding": 3, "is_polar": false, "nearest_neighbours_Å": {"Pt–Sn": 2.83, "Rh–Sn": 2.89, "La–Rh": 3.1}, "neighbours": {"La": "4 Rh at 3.10 Å, 1 Pt at 3.16 Å, 6 Sn (2 at 3.29 and 4 at 3.47 Å) and 4 La at 3.94 Å", "Rh": "3 Sn at 2.89 Å and 6 La at 3.10 Å", "Pt": "6 Sn at 2.83 Å and 3 La at 3.16 Å", "Sn": "2 Pt at 2.83 Å, 2 Rh at 2.89 Å, 2 Sn at 3.28 Å and 6 La (2 at 3.29 and 4 at 3.47 Å)"}, "lowest_mixture_of_other_formulas": [{"formula": "LaRhSn", "space_group": "P-62m", "share_of_atoms": 0.5, "formation_energy_eV_per_atom": -0.937, "structure_is_from": "the Materials Project"}, {"formula": "La3RhPt2Sn3", "space_group": "P-62m", "share_of_atoms": 0.5, "formation_energy_eV_per_atom": -1.13, "structure_is_from": "OQMD"}], "energy_above_that_mixture_meV_per_atom": 37}, "structure": {"cell": {"a": 7.579, "c": 4.211}, "sites": [["La", "3f", 0.4171, 0, 0], ["Rh", "2d", "1/3", "2/3", 0.5], ["Pt", "1a", 0, 0, 0], ["Sn", "3g", 0.7501, 0, 0.5]], "relaxed_in": "r²SCAN", "before_relaxation": {"source": "a calculated one from the Open Quantum Materials Database", "space_group": "P-62m", "cell": {"a": 7.584, "c": 4.232}, "sites": [["La", "3f", 0.4178, 0, 0], ["Rh", "2d", "1/3", "2/3", 0.5], ["Pt", "1a", 0, 0, 0], ["Sn", "3g", 0.7498, 0, 0.5]]}}, "notes_on_the_results": {"notes": ["No lower state came from starting with parallel or opposed spins."]}, "run_times": {"relaxation_and_ground_state": ["The learned potential PET-MAD, first guess at the structure, which DFT may not use (9 atoms): 12 s on 4 vCPUs (Intel Xeon).", "r²SCAN single point, 9 runs (9 atoms): from 11 s (225 k-points, light settings) to 32 s (225 k-points, spin-polarised, light settings) on 4 vCPUs (AMD EPYC), summing to 2.8 min.", "r²SCAN single point, 3 runs (18 atoms, spin-polarised, light settings): from 16 s (5×5×5 k-mesh) to 38 s (162 k-points) on 16 vCPUs (AMD EPYC), summing to 72 s.", "r²SCAN relaxation (9 atoms, 225 k-points, 5 steps): 26 s on 4 vCPUs (AMD EPYC).", "r²SCAN single point with band energies (9 atoms, 270 k-points, bands at 120 k-points): 14 s on 16 vCPUs (AMD EPYC).", "r²SCAN single point with density of states (9 atoms, 112 k-points, 896-point k-mesh for the density of states): 15 s on 4 vCPUs (AMD EPYC).", "r²SCAN+SOC single point with density of states (9 atoms, 112 k-points, 896-point k-mesh for the density of states): 29 s on 16 vCPUs (AMD EPYC).", "Together these used 45 vCPU-minutes."]}}